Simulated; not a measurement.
{"formula": "C14H11N3O4", "space_group": "P2_1", "property": "spin–orbit splittings at the band edges", "method": {"name": "r²SCAN with spin–orbit coupling", "program": "dft", "known_error": "In our tests on 11 semiconductors with no atom heavier than tellurium, r²SCAN's split-off energies were typically 5% under the measured ones (in Carrier and Wei, arXiv:cond-mat/0403409), while its gaps are usually too narrow, and its spin splittings have had only one test against measurement (Sakano et al., arXiv:1205.3005)."}, "notes": ["The bands, and so the gap, were made self-consistent with spin–orbit coupling, with no atom moved.", "Coordinates of k are in the reciprocal axes of the conventional cell.", "The remaining notes are on the crystal's structure and ground state.", "In a crystal of molecules, the gap in r²SCAN+rVV10 was typically 35 to 45% narrower than by G₀W₀ in our tests."], "values": {"r²SCAN_gap_without_the_coupling_eV": 2.25, "r²SCAN_gap_with_the_coupling_eV": 2.25, "valence_top_at": "zone-boundary point k = (0.5, 0, 0)", "conduction_bottom_at": "zone-boundary point k = (0, 0, 0.5)", "valence_spin_splitting_meV": 0, "valence_spin_splitting_coefficient_α_eV_Å": "under 0.05", "conduction_spin_splitting_meV": 0, "conduction_spin_splitting_coefficient_α_eV_Å": "under 0.05"}, "structure": {"cell": {"a": 4.883, "b": 10.629, "c": 11.653, "beta": 88.92}, "sites": [["C", "2a", 0.0267, 0, 0.4186], ["C", "2a", 0.0258, 0.7704, 0.302], ["C", "2a", 0.0574, 0.1893, 0.1436], ["C", "2a", 0.093, 0.3404, 0.2912], ["C", "2a", 0.094, 0.5872, 1.0061], ["C", "2a", 0.1562, 0.3646, 0.7287], ["C", "2a", 0.1559, 0.4786, 0.6693], ["C", "2a", 0.1898, 0.2304, 0.2411], ["C", "2a", 0.128, 0.9072, 0.7544], ["C", "2a", 0.163, 0.7562, 0.9026], ["C", "2a", 0.2041, 0.7933, 0.3909], ["C", "2a", 0.2104, 0.9072, 0.4495], ["C", "2a", 0.2595, 0.8667, 0.8523], ["C", "2a", 0.3503, 0.3441, 0.8262], ["H", "2a", 0.0335, 0.0902, 0.4615], ["H", "2a", 0.0282, 0.6816, 0.257], ["H", "2a", 0.1124, 0.5169, 0.0721], ["H", "2a", 0.1913, 0.3757, 0.3672], ["H", "2a", 0.2386, 0.0148, 0.089], ["H", "2a", 0.1999, 0.9922, 0.7122], ["H", "2a", 0.2989, 0.5509, 0.6943], ["H", "2a", 0.3585, 0.1787, 0.2769], ["H", "2a", 0.3566, 0.9227, 0.5166], ["H", "2a", 0.4191, 0.7127, 0.0527], ["H", "2a", 0.4299, 0.9179, 0.8876], ["O", "2a", 0.3539, 0.2345, 0.8685], ["O", "2a", 0.4005, 0.5971, 0.3678], ["O", "2a", 0.4638, 0.213, 0.4915], ["O", "2a", 0.4901, 0.4361, 0.8583], ["N", "2a", 0.0928, 0.0838, 0.0757], ["N", "2a", 0.2502, 0.6886, 0.9963], ["N", "2a", 0.3936, 0.6946, 0.4243]], "relaxed_in": "r²SCAN+rVV10", "starting_structure": "a measured one from the Crystallography Open Database"}, "ground_state": {"method": "r²SCAN+rVV10", "program": "dft", "energy_above_hull_meV_per_atom": 298, "magnetic_order": "none"}, "notes_on_the_results": {"notes": ["Without the coupling, neither edge is a threefold level that lies clear of the other bands, so no split-off energy is given.", "Spins at the valence edge: the band's two branches lie within 1 meV of each other. Near the zone-boundary point k = (0.5, 0, 0) they have no splitting that is linear in k, or one with a coefficient under 0.05 eV Å.", "Spins at the conduction edge: the band's two branches lie within 1 meV of each other. Near the zone-boundary point k = (0, 0, 0.5) they have no splitting that is linear in k, or one with a coefficient under 0.05 eV Å.", "The remaining notes are on the crystal's structure and ground state.", "Its volume ends 8% smaller and its cell's c ends 7% shorter than in the measured structure from which it began. The calculation leaves out thermal and zero-point expansion."]}, "run_times": {"this_property": ["r²SCAN single point, 2 runs (64 atoms): 16 s (16 k-points) and 22 s (72 k-points) on 16 vCPUs.", "r²SCAN single point with band energies, 2 runs (64 atoms, 16 k-points): 16 s (bands at 23 k-points) and 28 s (bands at 67 k-points) on 16 vCPUs (AMD EPYC).", "r²SCAN+SOC single point with band energies (64 atoms, 16 k-points, with a search for the band edges over many further k-points): 2.3 min on 16 vCPUs (AMD EPYC).", "Together these used 59 vCPU-minutes."]}}